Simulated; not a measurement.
{"material": "amorphous Sb₃₄Te₃₄Se₃₂", "family": "selector and phase-change alloys", "design": {"base": "Sb", "second": "Se", "second_percent": 32, "third": "Te", "third_percent": 34, "fourth": null, "fourth_percent": 0}, "nominal_atomic_percent": {"Sb": 34.0, "Se": 32.0, "Te": 34.0}, "method": "One cell of this glass, which learned potentials quenched from the melt and DFT then relaxed. One cell's values scatter about the glass's. The melts were cooled under a load, which was chosen to bring six trial glasses near their measured densities. So fast a quench leaves more disorder than a real glass has, and the composition may really crystallise or unmix. The cells were relaxed in r²SCAN+rVV10 at one k-point, without spin, first by VASP and then more tightly by our DFT code, which moved this cell's atoms by up to 0.07 Å. The density, the neighbours, the spectrum and HSE06's levels are our DFT code's, of the cells as it left them. The moduli, the formation energy and any dielectric constant are VASP's, of the cells as VASP had left them. A cell counts as relaxed if no force is over 0.15 eV/Å. A learned potential proposes how the ions follow a strain or a field, and directions in which it slides are pinned. That can leave one cell's modulus a fifth too high. The moduli are Voigt's averages, an upper bound. Neighbours are counted within 0.4 Å of the sum of their covalent radii but not across four-membered rings, and their means are over the atoms. The mean bond length averages each kind of bond's median. The formation energy is from the elements' crystals and molecules, whose runs had their own cutoff and k-meshes, with no correction. The electrons' responses are plain r²SCAN's. The spectrum is our DFT code's, of independent electrons on a 2×2×2 mesh, with the empty bands raised by HSE06's shift. Tauc's line is fitted where α is 100,000 to 400,000 per cm. The index is at 1550 nm, from that spectrum alone. The index leaves out the defects' absorption, below the Tauc gap or under 0.25 eV in r²SCAN. From that cut up to the foot of the range of Tauc's fit, or to 0.2 eV above the cut if that is higher, ε₂ is capped by a curve of Tauc's form, (1 − cut/E)², which is scaled to meet the spectrum there, so that ε₂ falls to zero with no step. That shape is a choice. The cut, and the share of ε₂ that the cap keeps, are the whole glass's. A nearly gapless cell's index can be a fifth from the others'. In plain r²SCAN this cell's gap is 0.87 eV at Γ, but 0.69 eV on the spectrum's mesh, so a gap at Γ overstates its band gap.", "check_against_measurements": {"summary": "Against measurements on chalcogenide films and glasses, this method's mean error, and its root-mean-square error in a change, were: density 3% low and 4% (32 cases, and 1 with no value); Young's modulus 14% low and 20% (32 cases); index 7% high and 11% (18 cases); dielectric constant κ 4% high and 24% (8 cases, and 2 with no value); Tauc gap 22% low and 29% (27 cases). Over amorphous materials of all sorts, they were 1% high and 2% for 50 bond lengths, and 1% high and 13% for 53 coordination numbers. Between like materials the Tauc gap did no better than predicting no change. There were too few cases to judge dielectric constant κ. No formation energy or thermal conductivity was compared. The check didn't have the cap on the spectrum, or our DFT code's relaxation, spectra and levels, so the errors with those are untested.", "properties": {"density": {"bar": "met", "least_change_taken_as_resolved": "10%"}, "Young's modulus": {"bar": "missed, with an error in a change of 20%, against a bar of 13% and 44% for predicting no change", "least_change_taken_as_resolved": "22%"}, "refractive index": {"bar": "missed, with an error in a change of 11%, against a bar of 3.5% and 22% for predicting no change", "least_change_taken_as_resolved": "13%"}, "mean bond length": {"bar": "missed, with an error in a change of 2.7% among films, against a bar of 2% and 22% for predicting no change", "least_change_taken_as_resolved": "4%"}, "mean coordination number": {"bar": "missed, with an error in a change of 13% (15% among films), against a bar of 10% and 69% for predicting no change", "least_change_taken_as_resolved": "17%"}}, "failed": {"Tauc gap, between like materials": "an error in a change of 29%, against a bar of 9% and 24% for predicting no change"}}, "atoms_in_the_cell": {"Sb": 34, "Se": 32, "Te": 34}, "density_g_per_cm3": 5.549, "youngs_modulus_gpa": null, "mean_coordination": 2.52, "mean_bond_length_angstrom": 2.734, "formation_energy_ev_per_atom": -0.089, "refractive_index": 3.965, "tauc_gap_ev": 0.933, "bulk_modulus_gpa": null, "shear_modulus_gpa": null, "electronic_dielectric_constant": 14.15, "hse06_gap_between_levels_at_gamma_ev": 1.162, "failures": [], "structure_from_the_learned_potential": {"cubic_cell_side_angstrom": 14.733, "positions_angstrom": {"Sb": [[6.871, 2.833, 13.051], [14.717, 0.083, 7.308], [14.565, 2.108, 0.728], [12.417, 7.583, 11.91], [13.468, 12.311, 9.391], [10.835, 2.118, 14.384], [13.403, 3.793, 6.732], [3.327, 8.864, 2.956], [11.99, 5.142, 0.982], [14.325, 13.588, 14.306], [2.059, 12.968, 4.685], [9.982, 11.388, 4.361], [14.193, 3.788, 10.306], [4.218, 12.1, 1.189], [3.338, 3.164, 1.021], [3.027, 11.957, 8.649], [12.385, 8.456, 3.152], [9.55, 8.225, 14.267], [10.629, 5.14, 9.602], [3.158, 0.521, 12.85], [6.286, 13.96, 10.788], [6.069, 6.451, 12.109], [0.382, 6.859, 9.124], [8.302, 4.376, 4.824], [4.101, 2.901, 8.053], [0.365, 9.132, 5.818], [7.079, 11.292, 13.716], [9.369, 0.543, 3.93], [0.428, 5.602, 3.296], [9.769, 13.019, 8.026], [6.22, 12.184, 4.46], [9.742, 13.825, 12.446], [9.087, 8.161, 6.17], [6.299, 10.451, 8.75]], "Se": [[7.467, 13.947, 13.728], [4.656, 13.881, 3.062], [11.019, 14.308, 14.69], [12.231, 7.791, 0.052], [4.79, 1.174, 0.132], [10.829, 13.695, 5.621], [0.39, 8.1, 2.639], [1.568, 2.026, 2.694], [4.206, 12.98, 12.056], [9.838, 8.025, 11.668], [11.696, 2.984, 8.602], [2.059, 10.994, 2.206], [10.245, 2.664, 5.086], [9.969, 5.659, 6.307], [2.52, 0.029, 6.667], [12.327, 7.12, 9.052], [4.007, 9.83, 9.824], [2.071, 13.863, 0.168], [8.155, 4.927, 12.067], [0.405, 9.365, 8.459], [5.312, 3.857, 2.555], [5.664, 10.157, 2.525], [12.481, 8.75, 5.729], [9.559, 10.849, 14.395], [12.312, 2.381, 2.025], [8.248, 12.505, 2.776], [0.689, 2.854, 8.172], [12.464, 5.671, 3.533], [8.169, 11.012, 6.299], [4.875, 4.646, 13.474], [5.278, 13.281, 8.376], [11.773, 14.288, 9.236]], "Te": [[11.036, 10.543, 8.638], [14.238, 12.273, 5.881], [4.057, 9.327, 13.502], [2.98, 2.907, 5.418], [3.477, 10.859, 6.045], [1.182, 6.357, 6.036], [5.192, 1.884, 10.911], [3.808, 5.255, 4.152], [1.942, 4.278, 11.704], [6.515, 8.079, 14.417], [12.077, 10.866, 11.381], [0.079, 4.861, 0.055], [12.142, 11.4, 1.972], [8.477, 2.598, 1.243], [6.905, 0.479, 5.41], [9.418, 1.726, 11.54], [11.877, 4.763, 12.196], [9.364, 8.407, 3.107], [6.781, 7.409, 4.748], [13.541, 1.474, 5.171], [6.77, 3.854, 7.725], [5.353, 6.841, 7.173], [1.311, 10.32, 12.05], [13.937, 13.429, 2.408], [1.175, 7.436, 11.87], [8.979, 5.318, 2.029], [0.559, 14.203, 10.95], [7.956, 11.026, 10.966], [2.821, 7.569, 0.446], [7.833, 1.214, 7.923], [3.458, 5.275, 9.518], [7.408, 7.701, 8.829], [13.616, 1.478, 11.833], [14.013, 10.724, 13.988]]}}, "structure_relaxed_by_dft": {"cubic_cell_side_angstrom": 14.878, "positions_angstrom": {"Sb": [[6.818, 2.979, 13.267], [14.673, 0.022, 7.302], [14.713, 2.168, 0.749], [12.476, 7.51, 11.936], [13.609, 12.454, 9.564], [10.802, 2.133, 14.628], [13.409, 3.745, 6.838], [3.652, 9.189, 3.536], [12.135, 5.147, 1.072], [14.476, 13.65, 14.347], [2.202, 13.144, 4.862], [10.13, 11.593, 4.617], [14.287, 3.769, 10.392], [4.416, 12.17, 1.277], [3.408, 3.136, 1.035], [3.134, 12.272, 8.982], [12.522, 8.645, 3.08], [9.608, 8.25, 14.17], [10.638, 5.119, 9.647], [3.142, 0.539, 12.897], [6.412, 14.183, 10.903], [5.945, 6.447, 12.085], [0.295, 6.981, 9.11], [8.395, 4.465, 4.793], [4.101, 2.892, 8.176], [0.398, 9.24, 5.819], [7.04, 11.31, 13.624], [9.648, 0.75, 3.714], [0.553, 6.015, 3.032], [9.928, 13.154, 8.272], [6.419, 12.603, 4.571], [9.845, 13.916, 12.8], [9.103, 8.244, 6.268], [6.341, 10.575, 8.797]], "Se": [[7.51, 13.931, 13.944], [4.925, 14.117, 2.915], [11.164, 14.483, 0.115], [12.157, 7.918, 14.764], [4.796, 1.167, 0.021], [10.973, 13.735, 5.9], [0.187, 8.5, 2.354], [1.616, 2.041, 2.668], [4.306, 13.186, 12.118], [9.938, 8.104, 11.597], [11.666, 2.93, 8.674], [2.281, 11.066, 2.343], [10.398, 2.816, 5.037], [10.022, 5.757, 6.321], [2.38, 14.862, 6.925], [12.391, 7.048, 9.086], [4.104, 10.091, 10.097], [2.104, 13.913, 0.009], [8.067, 4.995, 12.032], [0.358, 9.46, 8.439], [5.383, 3.515, 2.669], [5.841, 10.353, 2.71], [12.672, 9.008, 5.64], [9.476, 10.854, 14.483], [12.494, 2.542, 2.084], [8.448, 12.657, 2.904], [0.542, 2.742, 8.253], [12.796, 5.824, 3.54], [8.22, 11.159, 6.435], [4.757, 4.714, 13.559], [5.378, 13.518, 8.506], [11.865, 14.387, 9.573]], "Te": [[11.2, 10.655, 8.677], [14.459, 12.433, 5.674], [3.812, 8.826, 14.293], [2.943, 2.888, 5.58], [3.5, 11.088, 6.37], [1.183, 6.462, 5.87], [5.356, 1.97, 11.058], [4.065, 5.046, 4.261], [1.963, 4.133, 11.628], [6.528, 8.11, 14.364], [12.221, 10.878, 11.435], [0.004, 4.912, 14.837], [12.28, 11.515, 1.966], [8.526, 2.377, 1.475], [7.081, 0.715, 5.126], [9.485, 1.683, 11.903], [11.813, 4.707, 12.258], [9.167, 8.273, 3.085], [6.804, 7.527, 4.821], [13.656, 1.528, 5.152], [6.701, 3.902, 7.672], [5.314, 6.904, 7.342], [1.381, 10.435, 12.033], [14.224, 13.452, 2.291], [1.199, 7.647, 11.823], [9.121, 5.513, 2.15], [0.636, 14.458, 10.911], [8.079, 11.208, 10.946], [3.476, 7.1, 1.56], [7.851, 1.298, 7.707], [3.403, 5.307, 9.528], [7.405, 7.806, 8.89], [13.891, 1.508, 12.044], [14.15, 10.801, 13.957]]}}, "structure_as_vasp_had_left_it": {"cubic_cell_side_angstrom": 14.872, "positions_angstrom": {"Sb": [[6.824, 2.935, 13.271], [14.694, 0.046, 7.321], [14.707, 2.166, 0.758], [12.49, 7.542, 11.914], [13.621, 12.419, 9.547], [10.802, 2.141, 14.606], [13.406, 3.756, 6.849], [3.625, 9.179, 3.515], [12.119, 5.151, 1.07], [14.455, 13.672, 14.358], [2.172, 13.132, 4.83], [10.114, 11.587, 4.572], [14.284, 3.775, 10.397], [4.402, 12.183, 1.273], [3.418, 3.126, 1.034], [3.112, 12.26, 8.96], [12.5, 8.616, 3.085], [9.616, 8.244, 14.166], [10.629, 5.123, 9.664], [3.14, 0.541, 12.884], [6.414, 14.162, 10.899], [5.982, 6.422, 12.089], [0.304, 6.965, 9.094], [8.375, 4.48, 4.813], [4.093, 2.901, 8.179], [0.385, 9.248, 5.808], [7.03, 11.291, 13.611], [9.621, 0.749, 3.728], [0.557, 6.002, 3.025], [9.936, 13.158, 8.242], [6.396, 12.585, 4.587], [9.855, 13.893, 12.792], [9.111, 8.255, 6.306], [6.327, 10.588, 8.765]], "Se": [[7.504, 13.923, 13.914], [4.866, 14.109, 2.96], [11.142, 14.481, 0.132], [12.17, 7.927, 14.754], [4.806, 1.145, 0.03], [10.954, 13.743, 5.846], [0.183, 8.492, 2.355], [1.616, 2.046, 2.682], [4.297, 13.17, 12.11], [9.93, 8.087, 11.587], [11.667, 2.928, 8.688], [2.262, 11.054, 2.304], [10.374, 2.812, 5.055], [10.021, 5.756, 6.34], [2.404, 14.867, 6.877], [12.389, 7.045, 9.077], [4.083, 10.082, 10.078], [2.095, 13.923, 0.02], [8.1, 4.959, 12.057], [0.359, 9.454, 8.435], [5.392, 3.522, 2.674], [5.821, 10.352, 2.703], [12.646, 9.0, 5.644], [9.473, 10.855, 14.47], [12.477, 2.547, 2.084], [8.407, 12.663, 2.887], [0.56, 2.748, 8.253], [12.787, 5.816, 3.547], [8.214, 11.157, 6.438], [4.774, 4.694, 13.563], [5.372, 13.492, 8.493], [11.901, 14.382, 9.524]], "Te": [[11.212, 10.658, 8.665], [14.429, 12.426, 5.702], [3.824, 8.816, 14.265], [2.95, 2.901, 5.569], [3.485, 11.072, 6.342], [1.187, 6.466, 5.872], [5.35, 1.96, 11.044], [4.07, 5.072, 4.252], [1.967, 4.145, 11.645], [6.544, 8.097, 14.374], [12.221, 10.889, 11.46], [0.011, 4.914, 14.839], [12.26, 11.505, 1.969], [8.521, 2.417, 1.463], [7.051, 0.707, 5.148], [9.49, 1.667, 11.881], [11.85, 4.72, 12.264], [9.179, 8.288, 3.085], [6.828, 7.545, 4.814], [13.64, 1.534, 5.163], [6.712, 3.901, 7.684], [5.33, 6.869, 7.339], [1.4, 10.433, 12.03], [14.197, 13.454, 2.317], [1.194, 7.636, 11.826], [9.117, 5.501, 2.144], [0.653, 14.45, 10.912], [8.074, 11.204, 10.925], [3.468, 7.08, 1.536], [7.848, 1.273, 7.73], [3.412, 5.328, 9.536], [7.413, 7.806, 8.891], [13.898, 1.505, 12.054], [14.14, 10.813, 13.946]]}}, "notes_on_the_results": {"why_null": "Values of youngs_modulus_gpa, bulk_modulus_gpa and shear_modulus_gpa that aren't known to be sound are left out."}, "run_times": ["melt and quench on a learned NEP in LAMMPS, and an anneal on PET-MAD-S 1.6, 6 runs (100 atoms): 922 to 1,034 s each on 4 vCPUs (AMD EPYC).", "r²SCAN+rVV10 relaxation in our DFT code, 5 runs (100 atoms): 93 to 376 s each on 8 vCPUs (AMD EPYC).", "r²SCAN optical spectrum and HSE06 levels in our DFT code, 5 runs (100 atoms): 124 to 180 s each on 16 vCPUs (AMD EPYC)."]}